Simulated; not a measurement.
{"formula": "SiC", "crystal": "4H-SiC", "space_group": "P6_3mc", "property": "how much a point defect lowers the lattice thermal conductivity", "of": {"defect": "Cl on C's site", "site": "2b (0.3333, 0.6667, 0.4381)", "charge": -1, "unpaired_electrons": 0, "guest's_distance_from_that_site_in_r²SCAN_Å": 0.01, "masses_amu": {"Cl": 35.4, "C": 12.0}, "1e20_per_cm3_as_percent_of_the_atoms": 0.1}, "series": ["Defects on C's site in 4H-SiC, at a charge of −1, as scatterers of heat", "Cl on C's site in 4H-SiC, at each charge, as a scatterer of heat", "Cl on C's site in different crystals, at a charge of −1, as a scatterer of heat"], "method": {"programs": "VASP 6.6.1 for the forces, phono3py 4.13 for three-phonon scattering and the Boltzmann equation, FourPhonon 1.3 for four-phonon scattering, and our own scripts for the sum over the three lowest branches, isotope scattering (by Tamura's formula), relaxations, force constants and T-matrix", "steps": ["The defect's spin and starting structure were taken from a separate search of ours in VASP, among several structures.", "It was relaxed in r²SCAN in supercells of 72 and 256 sites, and from r²SCAN's structure in HSE06 and in PBEsol in 72, each at that method's own lattice constants, in a uniform background charge. Since one k-point can distort a defect in the small supercell, r²SCAN relaxed it there with 3 symmetric ones, and the force that one alone then leaves was taken out of the other two methods' relaxations. Its distances and stretching constants are given for the large supercell in r²SCAN, and for the small one in the other two.", "In each of those, force constants were calculated for the guest and its first neighbours, and for any far-moved or spin-bearing atoms and their neighbours, by moves of ±0.02 Å, with symmetry used for equivalent atoms. In r²SCAN's small supercell that was done for the nearest 17 atoms, out to about the second neighbours, and every method takes the outer ones' part from there. HSE06 and PBEsol take the change from the small supercell to the large one from r²SCAN. Further out, to about 8 Å, the change in the force constants comes from the defect's strain and the pure crystal's third-order constants.", "Each phonon's rate of scattering is the T-matrix's, which holds to all orders for one defect in an endless crystal (after Mingo and others, 2010). It's averaged over the defect's orientations, multiplied by the concentration, and added to the phonon's other rates. A rate that is given for a frequency is a weighted mean over the phonons within about 12% of it, each scaled to it as the fourth power (or within about 20% and as the square, for the pure crystal's). So near a sharp resonance it can be far from the rate at that very frequency. Mass and bonds interfere, so their separate parts don't add up to the whole. A resonance here is a frequency at which one scattering channel's phase shift rises through an odd multiple of π/2, where that channel scatters as strongly as it can. It may be sharp or very broad, and is counted only if the shift goes on by at least 0.1π before it falls back. The shifts are found with the crystal's spectrum smoothed over about 0.2% of its highest frequency, so a resonance that needs a sharper feature of that spectrum, such as a flat band's edge, isn't counted. In 200 tests on coarser grids of frequencies and wavevectors, 96% gave the same result within 3%. In the others the lowest resonance moved by up to 60%, or was found on only one grid.", "The pure crystal was relaxed in each method, at 0 K and with no thermal expansion. HSE06's was relaxed in r²SCAN with the hybrid's change in the forces and stress added, as found in a supercell of 72 atoms.", "Its harmonic force constants come from moving each atom by ±0.02 Å, in r²SCAN in a supercell of 256 atoms. HSE06's and PBEsol's are those, plus the method's own difference from r²SCAN in 72 atoms. Each supercell has one k-point, away from Γ, and a cutoff of 420 eV. The dipoles' long-range part has VASP's Born charges in PBEsol, and the electronic permittivity in r²SCAN from our DFT code. It's multiplied by 1.02 in HSE06 and 0.92 in PBEsol, as fitted to their distant force constants.", "Its third- and fourth-order constants were fitted to the forces in small, randomly shaken supercells, in r²SCAN and in PBEsol. HSE06 has no fit of its own. It takes r²SCAN's, with the third order multiplied by 1.03, the ratio of the two methods' cubic forces in one shaken supercell.", "The conductivity is the lattice's alone, with three-phonon, four-phonon and natural isotope scattering, and is a mean over directions unless one is named. Relaxation times were summed over a mesh of 3,703 wavevectors, except in the three lowest branches, which our own script summed over 6,000 distinct ones that crowd towards Γ. There the three- and four-phonon rates are interpolated, with the three-phonon ones near Γ calculated on meshes two and four times as fine. For longer waves than were calculated, both are taken to fall as the square of the frequency. What the full solution of the Boltzmann equation adds to the relaxation times' result was taken from a mesh of 1,125 wavevectors, and the tunnelling between branches was added."], "known_error": "This method missed our pass mark against measurements at 300 K. For 11 impurities that give few free carriers, r²SCAN's added thermal resistivity is typically off by a factor of 1.6, either way, where the mark was 1.5. The worst three are off by 2.5 to 3, and the conductivity itself typically by 22%. Of 21 pairs of their samples that differ clearly, 15 are in the right order. A twelfth impurity gave no result. It's much worse for dopants that give free carriers. For five in Si, 3C-SiC and GaN, the measured added resistivity is typically four times r²SCAN's, and can be far more, probably because the carriers' own scattering is left out. So these values aren't those of a crystal with that many free carriers. The change in the force constants is cut off beyond the nearest atoms, in every method alike. Against r²SCAN's own forces for a frozen sound wave, on ten dopants, that put the bonds' part of the scattering off by about 10% in the middle of the acoustic band, and by a typical factor of 1.5 (2.7 at worst) at the lowest frequencies tested, either way. Against published calculations of 12 defects, r²SCAN's added resistivity is within 40% for nine. For three shallow dopants it's about two to four times smaller than theirs, which we haven't explained."}, "results": {"r²SCAN": {"mean_conductivity_at_300_K_without_free_carriers_W_per_m_K": {"pure": 412, "1e17 per cm³": 411, "1e18 per cm³": 402, "1e19 per cm³": 340, "1e20 per cm³": 201, "1e21 per cm³": 90.3}, "defects_per_cm3_that_lower_it_by": {"a tenth": 4.7e+18, "half": 9.3e+19}, "with_1e20_defects_per_cm3": {"fall_at_300_K_percent": 51, "added_thermal_resistivity_at_300_K_m_K_per_kW": 2.5, "conductivity_at_300_K_with_part_of_the_scattering_W_per_m_K": {"the change of mass alone": 307, "the change of the bonds alone": 226}, "other_conductivities_W_per_m_K": {"across c, at 300 K": {"pure": 438, "with_defects": 208}, "along c, at 300 K": {"pure": 361, "with_defects": 189}, "at 200 K": {"pure": 898, "with_defects": 370}, "at 400 K": {"pure": 260, "with_defects": 142}, "at 600 K": {"pure": 150, "with_defects": 93.7}, "with boundaries that limit free paths to 20 nm, at 300 K": {"pure": 32.1, "with_defects": 22.6}, "with boundaries that limit free paths to 100 nm, at 300 K": {"pure": 93.8, "with_defects": 45.9}, "with boundaries that limit free paths to 1000 nm, at 300 K": {"pure": 233, "with_defects": 92.2}}, "below_which_half_of_the_heat_is_carried_by_relaxation_times_at_300_K": {"frequency_THz": {"pure": 5.1}, "free_path_nm": {"pure": 700}}, "mean_scattering_rates_of_phonons_at_300_K_per_ns": {"2 THz": {"by_the_defects": 0.19, "by_their_mass_alone": 0.052, "by_their_bonds_alone": 0.14, "in_the_pure_crystal": 1.9}, "3 THz": {"by_the_defects": 1.2, "by_their_mass_alone": 0.28, "by_their_bonds_alone": 0.89, "in_the_pure_crystal": 6.6}, "4 THz": {"by_the_defects": 5.4, "by_their_mass_alone": 1.0, "by_their_bonds_alone": 3.7, "in_the_pure_crystal": 6.6}, "6 THz": {"by_the_defects": 110, "by_their_mass_alone": 7.9, "by_their_bonds_alone": 36, "in_the_pure_crystal": 22}, "8 THz": {"by_the_defects": 180, "by_their_mass_alone": 47, "by_their_bonds_alone": 160, "in_the_pure_crystal": 30}, "12 THz": {"by_the_defects": 130, "by_their_mass_alone": 23, "by_their_bonds_alone": 140, "in_the_pure_crystal": 100}}}, "lowest_resonance": {"frequency_THz": 6.7}, "the_guest's_neighbours": [{"to": "2 Si", "distance_Å": 2.18, "stretching_constant_eV_per_Å2": 4.8}, {"to": "1 Si", "distance_Å": 2.6, "stretching_constant_eV_per_Å2": 0.7}, {"to": "1 Si", "distance_Å": 2.65, "stretching_constant_eV_per_Å2": 1.2}], "C's_neighbours_in_the_pure_crystal": [{"to": "3 Si", "distance_Å": 1.88, "stretching_constant_eV_per_Å2": 10.3}, {"to": "1 Si", "distance_Å": 1.89, "stretching_constant_eV_per_Å2": 9.6}], "principal_stiffnesses_against_moving_that_atom_alone_eV_per_Å2": {"Cl": [7.1, 11.9, 12.9], "C in the pure crystal": [25.0, 25.5, 25.5]}}, "HSE06": {"mean_conductivity_at_300_K_without_free_carriers_W_per_m_K": {"pure": 454, "1e17 per cm³": 452, "1e18 per cm³": 441, "1e19 per cm³": 369, "1e20 per cm³": 212, "1e21 per cm³": 94.0}, "defects_per_cm3_that_lower_it_by": {"a tenth": 4.3e+18, "half": 8.1e+19}, "with_1e20_defects_per_cm3": {"fall_at_300_K_percent": 53, "added_thermal_resistivity_at_300_K_m_K_per_kW": 2.5, "conductivity_at_300_K_with_part_of_the_scattering_W_per_m_K": {"the change of mass alone": 334, "the change of the bonds alone": 241}, "other_conductivities_W_per_m_K": {"across c, at 300 K": {"pure": 482, "with_defects": 219}, "along c, at 300 K": {"pure": 396, "with_defects": 199}, "at 200 K": {"pure": 973, "with_defects": 384}, "at 400 K": {"pure": 287, "with_defects": 151}, "at 600 K": {"pure": 165, "with_defects": 100}, "with boundaries that limit free paths to 20 nm, at 300 K": {"pure": 33.0, "with_defects": 23.2}, "with boundaries that limit free paths to 100 nm, at 300 K": {"pure": 98.2, "with_defects": 47.2}, "with boundaries that limit free paths to 1000 nm, at 300 K": {"pure": 251, "with_defects": 95.1}}, "below_which_half_of_the_heat_is_carried_by_relaxation_times_at_300_K": {"frequency_THz": {"pure": 5.1}, "free_path_nm": {"pure": 820}}, "mean_scattering_rates_of_phonons_at_300_K_per_ns": {"2 THz": {"by_the_defects": 0.19, "by_their_mass_alone": 0.052, "by_their_bonds_alone": 0.14, "in_the_pure_crystal": 1.8}, "3 THz": {"by_the_defects": 1.3, "by_their_mass_alone": 0.28, "by_their_bonds_alone": 0.9, "in_the_pure_crystal": 6.0}, "4 THz": {"by_the_defects": 5.6, "by_their_mass_alone": 1.0, "by_their_bonds_alone": 3.8, "in_the_pure_crystal": 5.9}, "6 THz": {"by_the_defects": 120, "by_their_mass_alone": 8.0, "by_their_bonds_alone": 37, "in_the_pure_crystal": 20}, "8 THz": {"by_the_defects": 180, "by_their_mass_alone": 47, "by_their_bonds_alone": 160, "in_the_pure_crystal": 30}, "12 THz": {"by_the_defects": 140, "by_their_mass_alone": 22, "by_their_bonds_alone": 140, "in_the_pure_crystal": 91}}}, "lowest_resonance": {"frequency_THz": 6.7}, "the_guest's_neighbours": [{"to": "2 Si", "distance_Å": 2.18, "stretching_constant_eV_per_Å2": 5.2}, {"to": "1 Si", "distance_Å": 2.57, "stretching_constant_eV_per_Å2": 1.1}, {"to": "1 Si", "distance_Å": 2.64, "stretching_constant_eV_per_Å2": 1.4}], "C's_neighbours_in_the_pure_crystal": [{"to": "3 Si", "distance_Å": 1.88, "stretching_constant_eV_per_Å2": 10.8}, {"to": "1 Si", "distance_Å": 1.89, "stretching_constant_eV_per_Å2": 10.1}], "principal_stiffnesses_against_moving_that_atom_alone_eV_per_Å2": {"Cl": [7.2, 12.3, 13.3], "C in the pure crystal": [25.8, 26.3, 26.3]}}, "PBEsol": {"mean_conductivity_at_300_K_without_free_carriers_W_per_m_K": {"pure": 415, "1e17 per cm³": 413, "1e18 per cm³": 401, "1e19 per cm³": 326, "1e20 per cm³": 178, "1e21 per cm³": 77.0}, "defects_per_cm3_that_lower_it_by": {"a tenth": 3.5e+18, "half": 6.2e+19}, "with_1e20_defects_per_cm3": {"fall_at_300_K_percent": 57, "added_thermal_resistivity_at_300_K_m_K_per_kW": 3.2, "conductivity_at_300_K_with_part_of_the_scattering_W_per_m_K": {"the change of mass alone": 309, "the change of the bonds alone": 197}, "other_conductivities_W_per_m_K": {"across c, at 300 K": {"pure": 440, "with_defects": 183}, "along c, at 300 K": {"pure": 363, "with_defects": 170}, "at 200 K": {"pure": 888, "with_defects": 314}, "at 400 K": {"pure": 262, "with_defects": 128}, "at 600 K": {"pure": 151, "with_defects": 86.9}, "with boundaries that limit free paths to 20 nm, at 300 K": {"pure": 31.6, "with_defects": 22.2}, "with boundaries that limit free paths to 100 nm, at 300 K": {"pure": 92.0, "with_defects": 43.8}, "with boundaries that limit free paths to 1000 nm, at 300 K": {"pure": 230, "with_defects": 82.4}}, "below_which_half_of_the_heat_is_carried_by_relaxation_times_at_300_K": {"frequency_THz": {"pure": 4.9}, "free_path_nm": {"pure": 850}}, "mean_scattering_rates_of_phonons_at_300_K_per_ns": {"2 THz": {"by_the_defects": 0.3, "by_their_mass_alone": 0.06, "by_their_bonds_alone": 0.23, "in_the_pure_crystal": 2.2}, "3 THz": {"by_the_defects": 2.1, "by_their_mass_alone": 0.33, "by_their_bonds_alone": 1.6, "in_the_pure_crystal": 6.0}, "4 THz": {"by_the_defects": 12, "by_their_mass_alone": 1.2, "by_their_bonds_alone": 7.8, "in_the_pure_crystal": 5.8}, "6 THz": {"by_the_defects": 230, "by_their_mass_alone": 11, "by_their_bonds_alone": 120, "in_the_pure_crystal": 23}, "8 THz": {"by_the_defects": 170, "by_their_mass_alone": 48, "by_their_bonds_alone": 160, "in_the_pure_crystal": 35}, "12 THz": {"by_the_defects": 120, "by_their_mass_alone": 21, "by_their_bonds_alone": 130, "in_the_pure_crystal": 100}}}, "lowest_resonance": {"frequency_THz": 5.8}, "the_guest's_neighbours": [{"to": "2 Si", "distance_Å": 2.2}, {"to": "1 Si", "distance_Å": 2.54}, {"to": "1 Si", "distance_Å": 2.62}], "C's_neighbours_in_the_pure_crystal": [{"to": "3 Si", "distance_Å": 1.88, "stretching_constant_eV_per_Å2": 10.4}, {"to": "1 Si", "distance_Å": 1.9, "stretching_constant_eV_per_Å2": 9.7}], "principal_stiffnesses_against_moving_that_atom_alone_eV_per_Å2": {"Cl": [6.4, 10.6, 11.4], "C in the pure crystal": [23.9, 24.5, 24.5]}}}, "agreement": "At 300 K, 1e20 of these defects per cm³ lower the mean conductivity by 51% in r²SCAN, 53% in HSE06 and 57% in PBEsol. So the methods roughly agree on the added resistivity, whose largest value is 1.28 times the smallest. Beside that of the C that it replaces, the guest's mean stiffness is 58% lower in r²SCAN, 58% lower in HSE06 and 61% lower in PBEsol. In every method the change of the bonds alone scatters more than that of mass. The lowest resonance is at 6.7 THz in r²SCAN, 6.7 THz in HSE06 and 5.8 THz in PBEsol.", "structure": {"host": {"cell_in_Å": {"r²SCAN": {"a": 3.076, "c": 10.071}, "HSE06": {"a": 3.069, "c": 10.048}, "PBEsol": {"a": 3.079, "c": 10.08}}, "sites_in_r²SCAN": [["Si", "2a", 0.0, 0.0, 0.0], ["Si", "2b", 0.3333, 0.6667, 0.25], ["C", "2a", 0.0, 0.0, 0.1874], ["C", "2b", 0.3333, 0.6667, 0.4381]], "starting_structure": "a calculated one from the Alexandria database"}, "the_guest's_place_in_r²SCAN_as_fractions_of_the_cell": [0.334, 0.667, 0.439], "nearby_atoms_in_r²SCAN_in_Å_from_the_guest_with_x_along_a_and_y_in_the_plane_of_a_and_b": [["Cl", 0.0, 0.0, 0.0], ["Si", -1.78, 1.04, 0.72], ["Si", 1.78, 1.04, 0.72], ["Si", 0.0, -2.45, 0.87], ["Si", 0.0, 0.0, -2.65], ["C", -1.56, 0.9, 2.53], ["C", 3.1, 0.0, 0.0], ["C", 1.55, 0.9, 2.53], ["C", -3.1, 0.0, 0.0], ["C", 0.0, -1.74, 2.58], ["C", -1.55, 2.7, 0.0], ["C", 1.6, -2.67, -0.03], ["C", 1.55, 2.7, 0.0], ["C", -1.6, -2.67, -0.03], ["C", 0.0, -1.85, -2.54], ["C", -1.6, 0.92, -2.54], ["C", 1.6, 0.92, -2.54]]}, "notes": {"on all the methods": ["These values are for this defect alone, spread at random, with no clusters or precipitates. The higher concentrations may be far more than the crystal can dissolve.", "A charged defect comes with free carriers or with other defects that balance its charge, and their own scattering is left out, as is any heat that carriers conduct. For a shallow dopant, the free carriers can scatter more than the dopant does.", "The charge's pull on the ions is included only within the supercell. In 16 tests in r²SCAN, carrying it on to 11 Å by Coulomb's law typically raised the added resistivity by about 10% (from −4 to +21%), so it's probably a little low here, unless other charges screen that pull. The rates at the lowest frequencies typically rose by half, and at most nearly threefold, while some others fell. In 56 more tests it moved the lowest resonance by over 10% in about a tenth, and at most by a factor of two.", "Spin–orbit coupling is left out.", "In r²SCAN, the added resistivity at 1e20 per cm³ changes by 2.4% without the finest mesh of wavevectors, by relaxation times, and by 0.66% if the second neighbours' own force constants come from the strain alone.", "In the small supercell, one k-point leaves a force of up to 0.17 eV/Å in r²SCAN on the structure that was relaxed with several. So the defect feels its periodic images strongly there, and the other methods' differences from r²SCAN are less sure.", "The pure crystal's own force constants and scattering rates were calculated once beforehand, in 392 core-hours, which the runs below leave out.", "VASP prints its BRMIX warning once in a charged cell's first, rough run, since that starts from neutral atoms' density. That one is harmless."], "on r²SCAN": ["Left free, it lost some of the symmetry of r²SCAN's structure in the small supercell, but gained only 2 meV by that. The single k-point lacks that symmetry too and is the likely cause, so it was relaxed again with the symmetry held, and that is the structure used."]}, "run_times": ["r²SCAN relaxation in VASP, 4 runs (72 to 256 atoms): 437 to 1,543 s each on 32 vCPUs (AMD EPYC, Intel Xeon).", "r²SCAN relaxation in VASP (72 atoms): 37 s on 16 vCPUs (Intel Xeon).", "r²SCAN force constants in VASP (72 atoms): 2,044 s on 16 vCPUs (AMD EPYC).", "the change in the force constants, and the supercell's stability, 4 runs: 1 to 2 s each on 4 vCPUs (AMD EPYC, Intel Xeon).", "r²SCAN force constants in VASP, 8 runs (256 atoms): 1,181 to 2,611 s each on 32 vCPUs (AMD EPYC, Intel Xeon).", "the T-matrix, and the Boltzmann equation in phono3py, 3 runs: 259 to 329 s each on 16 vCPUs (AMD EPYC, Intel Xeon).", "the scattering's phase shifts, for any resonances, 3 runs: 70 to 101 s each on 16 vCPUs (AMD EPYC).", "HSE06 relaxation in VASP (72 atoms): 340 s on 16 vCPUs (AMD EPYC).", "HSE06 force constants in VASP, 2 runs (72 atoms): 1,015 to 2,092 s each on 16 vCPUs (Intel Xeon).", "PBEsol relaxation in VASP (72 atoms): 75 s on 16 vCPUs (Intel Xeon).", "PBEsol force constants in VASP (72 atoms): 767 s on 16 vCPUs (Intel Xeon)."]}